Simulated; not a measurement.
{"formula": "Rb2AgAsS4", "space_group": "P-1", "property": "Seebeck coefficient against doping and temperature", "of": {"carriers": "holes"}, "method": {"name": "Boltzmann equation at a constant relaxation time, on HSE06's bands with spin–orbit coupling, as our own script fitted them to its levels and r²SCAN's", "program": "The DFT code and BoltzTraP2 26.3.1", "known_error": "In our only tests with gaps over 1 eV in r²SCAN, on three oxides and TiCoSb, whose gaps reach 2.2 eV, it fell short of all 14 measured coefficients, typically by a third. Our checks add no k-points between the lines that a note describes, so a value can occasionally be off by several times what they show, above all where many bands cross near an edge, as in a supercell."}, "notes": ["Each mass is that of one parabolic band with as many holes and the same conductivity or Seebeck coefficient.", "The values without an axis are for grains of all orientations side by side. In so low a symmetry the axes are the conductivity's principal ones, which are found anew at each doping and temperature.", "While one sign of carrier conducts, the coefficient depends on how the relaxation time changes with energy, and not on its length. The second set of values has scattering in proportion to the density of states, which in doped crystals missed measurements by more, nearly always falling short, and sometimes had the wrong sign.", "Doping only moves the Fermi level in the static crystal's bands, which is crude at 10²¹ per cm³. Phonon drag and polarons are left out, and whether the crystal can be so doped or so heated isn't calculated.", "The remaining notes are on the crystal's structure and ground state.", "r²SCAN+rVV10 puts Cu's and Ag's filled d levels too high, so such a compound's gap is typically 0.6 to 1.1 eV too narrow, and can close."], "caution": "Some of these results are doubtful; see the notes after them.", "structure": {"cell": {"a": 6.708, "b": 6.953, "c": 10.945, "alpha": 94.98, "beta": 108.74, "gamma": 111.09}, "sites": [["Rb", "2i", 0.0578, 0.0174, 0.306], ["Rb", "2i", 0.3472, 0.7324, 0.1023], ["Ag", "2i", 0.3017, 0.5985, 0.4159], ["As", "2i", 0.3629, 0.6442, 0.7357], ["S", "2i", 0.055, 0.5637, 0.785], ["S", "2i", 0.3295, 0.224, 0.086], ["S", "2i", 0.3311, 0.3549, 0.6188], ["S", "2i", 0.3759, 0.877, 0.614]], "relaxed_in": "r²SCAN+rVV10", "starting_structure": "a calculated one from the Open Quantum Materials Database"}, "values": {"net_doping_per_cm3": [1e+18, 1e+19, 1e+20, 1e+21], "seebeck_coefficient_microvolt_per_K": {"300 K": [647, 450, 258, 100], "600 K": [745, 547, 350, 163], "900 K": [788, 590, 392, 197]}, "seebeck_coefficient_with_scattering_by_density_of_states_microvolt_per_K": {"300 K": [561, 364, 175, 30], "600 K": [677, 479, 284, 110], "900 K": [743, 544, 347, 163]}, "seebeck_coefficient_by_axis_microvolt_per_K": {"best conducting": {"300 K": [644, 446, 254, 91], "600 K": [738, 539, 342, 155], "900 K": [781, 582, 384, 190]}, "second": {"300 K": [668, 470, 277, 124], "600 K": [768, 570, 373, 185], "900 K": [807, 608, 410, 214]}, "third": {"300 K": [624, 427, 240, 109], "600 K": [737, 539, 343, 159], "900 K": [783, 585, 387, 193]}}, "conductivity_over_relaxation_time_1e18_per_ohm_m_s": {"300 K": [0.013, 0.13, 1.3, 8.5], "600 K": [0.0077, 0.077, 0.75, 6.2], "900 K": [0.0056, 0.056, 0.55, 4.9]}, "conductivity_over_relaxation_time_by_axis_1e18_per_ohm_m_s": {"best conducting": {"300 K": [0.029, 0.29, 2.7, 18], "600 K": [0.016, 0.16, 1.6, 13], "900 K": [0.011, 0.11, 1.1, 9.7]}, "second": {"300 K": [0.0081, 0.08, 0.78, 6.0], "600 K": [0.0056, 0.056, 0.55, 4.9], "900 K": [0.0045, 0.045, 0.45, 4.2]}, "third": {"300 K": [0.0028, 0.027, 0.25, 1.5], "600 K": [0.0014, 0.014, 0.14, 1.1], "900 K": [0.001, 0.01, 0.1, 0.88]}}, "fermi_level_below_the_valence_band_top_eV": {"300 K": [-0.13, -0.07, -0.01, 0.08], "600 K": [-0.33, -0.22, -0.09, 0.04], "900 K": [-0.56, -0.38, -0.2, -0.01]}, "conductivity_mass_in_electron_masses": {"300 K": [2.1, 2.1, 2.2, 3.3], "600 K": [3.7, 3.7, 3.8, 4.5], "900 K": [5.0, 5.0, 5.1, 5.7]}, "seebeck_mass_in_electron_masses": {"300 K": [3.3, 3.3, 3.4, 3.6], "600 K": [3.5, 3.5, 3.5, 3.5], "900 K": [3.3, 3.3, 3.2, 3.1]}, "highest_power_factor_over_relaxation_time_1e10_W_per_m_K2_s": {"300 K": 10, "600 K": 17, "900 K": 19}, "doping_at_that_power_factor_per_cm3": {"300 K": 3e+20, "600 K": 8e+20, "900 K": 1e+21}, "seebeck_coefficient_at_that_power_factor_microvolt_per_K": {"300 K": 166, "600 K": 181, "900 K": 197}, "gap_of_these_bands_eV": 2.67}, "ground_state": {"method": "r²SCAN+rVV10", "program": "dft", "energy_above_hull_meV_per_atom": 0, "magnetic_order": "none"}, "notes_on_the_results": {"notes": ["The bands are r²SCAN's, corrected by a fit to HSE06's own levels at 37 k-points. Near the edges the fit misses a point that is left out of it by about 4 meV, on average.", "The bands have a gap of 2.67 eV, against a gap of 1.90 eV in r²SCAN with spin–orbit coupling.", "Within 0.3 eV of their top, the valence bands have maxima at the zone-boundary point k = (0, 0, 0.5) (one valley), at the zone-boundary point k = (0.5, 0, −0.5) (one valley, 0.02 eV lower), at Γ (one valley, 0.10 eV lower), at the zone-boundary point k = (0, 0, 0.5) (one valley, 0.16 eV lower) and further off at other points. Here k is in the reciprocal axes of the conventional cell. Valleys with a barrier of under 15 meV between them count as one. Where two bands cross, the interpolation can make the crossing look like a valley.", "The sums count the calculated bands' states within 1.2 eV of the band edges, with BoltzTraP2's limit on the Fermi function's argument (fd._FD_XMAX) set to 60. For the second set, our script finds the mean squared velocity at each energy in bins of 0.005 meV, on up to eight randomly shifted k-meshes.", "BoltzTraP2 interpolated the bands from 561 k-points that symmetry leaves distinct, and misses further points near the edges by about 1 meV. The crystal's lattice planes lie up to 10.1 Å apart, so each k-point near a band edge was put on a line of 12 across the zone, at right angles to those planes. As a check, the sums were repeated with lines of half as many, and with a Fourier series that is smoother from one line to the next, each time with other random shifts. That changes the given tables of Seebeck coefficients and conductivities by 3% or less, with a coefficient's size taken as at least 86 μV/K and at most 500.", "The highest power factor is sought among the dopings of 10¹⁷ to 10²¹ per cm³ that give the coefficient the carriers' own sign, and leave the Fermi level within 0.5 eV of the gap. At 900 K it is still rising at one of those limits."]}, "run_times": {"this_property": ["r²SCAN single point (16 atoms, 24 k-points): 17 s on 4 vCPUs (AMD EPYC).", "r²SCAN single point (16 atoms, 90 k-points): 14 s on 16 vCPUs (AMD EPYC).", "r²SCAN single point with band energies, 2 runs (16 atoms, 24 k-points): 9 s (bands at 21 k-points) and 17 s (bands at 105 k-points) on 16 vCPUs (AMD EPYC).", "r²SCAN+SOC single point with band energies, 5 runs (16 atoms, 24 k-points): from 16 s (bands at 7 k-points) to 62 s (bands at 86 k-points) on 16 vCPUs (AMD EPYC), summing to 3.4 min.", "Gaussian-process model of a hybrid's correction to the bands, 3 runs: 2 s each on 4 vCPUs (Intel Xeon), summing to 6 s.", "HSE06+SOC single point with band energies, 3 runs (16 atoms, 12 k-points, light settings): from 72 s to 81 s (both of those: bands at 9 k-points) on 32 vCPUs, summing to 3.9 min.", "r²SCAN+SOC single point with band energies, 4 runs (16 atoms, 24 k-points): from 52 s (bands at 87 k-points) to 3.0 min (bands at 86 k-points) on 16 vCPUs (Intel Xeon), summing to 8.6 min.", "BoltzTraP2, band interpolation and Boltzmann transport, 3 runs (16 atoms, 12 bands): from 16 s to 16 s (both of those: 561 irreducible k-points) on 4 vCPUs (AMD EPYC), summing to 48 s.", "BoltzTraP2, band interpolation and search for valleys (16 atoms, 12 bands, 220 irreducible k-points): 3 s on 4 vCPUs (AMD EPYC).", "Together these used 5.5 vCPU-hours."]}}